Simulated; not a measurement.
{"material": "K(110) on WC-ended W₂C(110) (ζ-Fe₂N structure)", "family": "metal films on conducting carbides and nitrides", "design": {"metal": "K(110)", "substrate": "W2C(110):WC"}, "interface": "K(110) on WC-ended W₂C(110) (ζ-Fe₂N structure)", "metal_structure": "bcc", "model": "A clean film on a clean face, at 0 K. It is strained to a common cell with at least six of its atoms to a layer, and never to a smaller one or a multiple of that, even where the two lattices match, so it usually meets the face at many different sites. The work of adhesion is the work to part them, or twice the metal's surface energy if that is less. The contact angle follows from it by the Young–Dupré equation.", "method": "r²SCAN+rVV10 with PAW at 450 eV, in the DFT code. The learned potential PET-MAD searched for the face's reconstruction and the film's placing, and DFT relaxed the lowest that it found, with the ceramic's lower half held and the film's outer layers rigid. There is no dipole correction. Each material's crystal and surface energy, and an insulator's band edges, were calculated once beforehand, and aren't among this design's timed runs.", "check_against_measurements": {"summary": "The work of adhesion was compared with published wetting, mostly read at second hand (Samsonov 1980, Xiao 1996, Nicholas 1998, Frage 2002, and others). Nearly all is of liquid drops, whose works were divided by 0.78, the median ratio of the liquids' measured tensions to the calculated surface energies. Only six pairs on these crystals were scored, too few for a verdict. Changes between Ag, Cu, Co and Ni on TiN were 0.89 J/m² off, against 1.68 for predicting none. The one change of substrate was 2.7 J/m² off, against a single doubtful angle for Co on ZrN, so the least change is supported only for a change of metal. On TiN and TiC, Ag, Cu, Co and Sn came out 0.5 to 1.2 J/m² too high. Pairs that reacted in the laboratory or were disputed were left out, though some are allowed here, such as Co on TiC. The angle was not scored, and the height is unchecked. Those six are all on the rock salt structure. Two that were found later, Cu on Mo₂C and Ag on Ti₂SnC, were missed by 0.1 and 0.2 J/m². The second was calculated to wet fully, so its value is just twice silver's surface energy. The other structures are unchecked, as are films of Sb, Bi and compounds.", "properties": {"work of adhesion": {"bar": "missed, with an error in a change of 1.30 J/m² where at most 0.45 was allowed, on 4 independent changes where 8 were needed", "least_change_taken_as_resolved": "1.5 J/m²"}}}, "warnings": ["This face's ending names its highest atoms, or an ionic crystal's highest cation, which needn't make up its whole outer plane."], "caution": "Some of these results are doubtful; see the notes after them.", "work_of_adhesion_J_per_m2": 0.26, "work_to_part_J_per_m2": 1.28, "work_to_part_before_sides_relax_J_per_m2": 1.35, "work_to_part_by_PET_MAD_J_per_m2": 1.03, "given_back_as_sides_relax_J_per_m2": {"film": 0.04, "ceramic": 0.02}, "contact_angle_degrees": 0, "metal_surface_energy_J_per_m2": 0.13, "ceramic_surface_energy_mean_of_both_faces_J_per_m2": 3.34, "first_layer_above_highest_ceramic_atom_angstrom": 1.99, "first_layer_to_nearest_ceramic_atom": {"K–W": {"least_angstrom": 3.59, "mean_angstrom": 3.6, "film_atoms": 6, "film_atoms_near_the_least": 6, "near_means_within_angstrom": 0.35}, "K–C": {"least_angstrom": 2.84, "mean_angstrom": 2.84, "film_atoms": 6, "film_atoms_near_the_least": 6, "near_means_within_angstrom": 0.35}}, "in_the_top_angstrom_of_a_cell_of_the_bare_face": "2 C and 2 W", "area_angstrom2": 119.7, "film_principal_strains": [0.0242, -0.0201], "angle_as_laid_between_film_shortest_in_plane_bond_and_face_shortest_repeat_degrees": 16.5, "k_mesh": [3, 2, 1], "crystals": ["W₂C is indexed in Pbcn, with a = 4.710 Å, b = 6.064 Å, c = 5.195 Å, as DFT relaxed it. It started from the Materials Project's entry mp-2034, which PET-MAD relaxed first."], "structure_relaxed_by_PET_MAD": {"cell_angstrom": [[-7.679, 5.195, 0.0], [-7.679, -10.39, 0.0], [0.0, 0.0, 34.994]], "elements": ["W", "W", "W", "W", "W", "W", "C", "C", "C", "C", "C", "C", "C", "C", "C", "C", "C", "C", "W", "W", "W", "W", "W", "W", "W", "W", "W", "W", "W", "W", "W", "W", "W", "W", "W", "W", "W", "W", "W", "W", "W", "W", "C", "C", "C", "C", "C", "C", "C", "C", "C", "C", "C", "C", "W", "W", "W", "W", "W", "W", "W", "W", "W", "W", "W", "W", "W", "W", "W", "W", "W", "W", "W", "W", "W", "W", "W", "W", "C", "C", "C", "C", "C", "C", "C", "C", "C", "C", "C", "C", "W", "W", "W", "W", "W", "W", "W", "W", "W", "W", "W", "W", "W", "W", "W", "W", "W", "W", "K", "K", "K", "K", "K", "K", "K", "K", "K", "K", "K", "K", "K", "K", "K", "K", "K", "K", "K", "K", "K", "K", "K", "K"], "positions_angstrom": [[-12.321, -3.177, 5.8], [-4.642, 2.018, 5.8], [-4.642, -3.177, 5.8], [-8.481, -4.616, 5.801], [-8.481, -9.812, 5.801], [-8.481, 0.579, 5.801], [-14.22, -3.981, 5.5], [-6.541, 1.214, 5.5], [-6.541, -3.981, 5.5], [-10.38, -3.813, 5.501], [-2.702, 1.382, 5.501], [-10.38, 1.382, 5.501], [-11.707, -1.305, 6.342], [-11.707, -6.5, 6.342], [-4.028, -1.305, 6.342], [-7.867, -1.293, 6.342], [-7.867, -6.488, 6.342], [-7.867, 3.902, 6.342], [-5.946, -5.66, 6.638], [-13.625, -5.66, 6.638], [-5.946, -0.465, 6.638], [-9.785, -2.133, 6.638], [-9.785, -7.328, 6.638], [-2.106, -2.133, 6.638], [-10.972, -4.827, 7.41], [-3.294, 0.368, 7.41], [-10.972, 0.368, 7.41], [-7.132, -8.162, 7.411], [-7.132, 2.228, 7.411], [-7.132, -2.967, 7.411], [-12.086, -2.178, 8.35], [-12.086, -7.373, 8.35], [-4.407, -2.178, 8.35], [-8.247, -0.42, 8.35], [-8.247, -5.616, 8.35], [-0.568, -0.42, 8.35], [-13.316, -4.79, 9.237], [-5.637, 0.405, 9.237], [-5.637, -4.79, 9.237], [-9.476, -3.002, 9.237], [-9.476, -8.198, 9.237], [-9.476, 2.193, 9.237], [-11.383, -3.923, 9.292], [-3.704, 1.272, 9.292], [-3.704, -3.923, 9.292], [-7.544, -9.065, 9.292], [-7.544, 1.325, 9.292], [-7.544, -3.87, 9.292], [-8.715, -1.299, 10.202], [-8.715, -6.494, 10.202], [-1.036, -1.299, 10.202], [-4.876, -6.494, 10.202], [-12.554, -6.494, 10.202], [-4.876, -1.299, 10.202], [-10.644, -0.422, 10.249], [-10.644, -5.617, 10.249], [-2.965, -0.422, 10.249], [-6.804, -7.371, 10.249], [-6.804, 3.019, 10.249], [-6.804, -2.176, 10.249], [-7.962, -4.784, 11.191], [-7.962, -9.979, 11.192], [-7.962, 0.411, 11.191], [-11.803, -3.008, 11.19], [-4.123, 2.188, 11.19], [-4.124, -3.008, 11.19], [-9.254, -2.181, 12.05], [-9.254, -7.376, 12.05], [-9.254, 3.014, 12.051], [-5.41, -5.61, 12.05], [-13.09, -5.61, 12.05], [-5.411, -0.415, 12.05], [-10.406, -4.868, 13.014], [-2.727, 0.327, 13.014], [-10.406, 0.327, 13.015], [-6.566, -8.114, 13.014], [-6.565, 2.275, 13.014], [-6.566, -2.919, 13.013], [-8.479, -3.906, 12.977], [-8.479, -9.101, 12.978], [-8.479, 1.289, 12.978], [-12.323, -3.884, 12.981], [-4.643, 1.311, 12.98], [-4.644, -3.884, 12.981], [-12.104, -1.145, 15.809], [-12.101, -6.34, 15.812], [-4.421, -1.144, 15.811], [-8.266, -1.451, 15.814], [-8.27, -6.646, 15.812], [-8.265, 3.742, 15.815], [-7.646, -0.399, 13.977], [-7.646, -5.594, 13.976], [-7.646, 4.796, 13.977], [-11.484, -2.193, 13.978], [-11.483, -7.388, 13.976], [-3.804, -2.193, 13.976], [-12.901, -4.732, 14.753], [-5.221, 0.463, 14.752], [-5.222, -4.731, 14.753], [-9.055, -3.054, 14.749], [-9.056, -8.251, 14.749], [-9.055, 2.14, 14.749], [-6.255, -7.343, 15.505], [-6.252, 3.046, 15.506], [-6.251, -2.146, 15.504], [-10.097, -0.439, 15.506], [-10.099, -5.634, 15.505], [-2.418, -0.442, 15.505], [-11.154, -2.842, 17.858], [-15.006, 0.312, 17.836], [-18.803, -2.845, 17.856], [-18.814, -8.022, 17.87], [-14.981, -4.916, 17.848], [-22.668, -4.892, 17.842], [-8.427, -2.314, 21.813], [-12.252, 0.221, 21.812], [-15.756, -2.557, 21.849], [-15.974, -7.575, 21.935], [-19.596, -0.036, 21.844], [-19.824, -5.094, 21.921], [-12.332, -2.104, 25.745], [-16.172, 0.494, 25.745], [-17.451, -3.836, 25.745], [-18.731, -8.165, 25.745], [-13.612, -6.433, 25.745], [-22.571, -5.567, 25.745], [-9.773, -1.238, 29.494], [-13.612, 1.36, 29.494], [-14.892, -2.97, 29.494], [-16.172, -7.299, 29.494], [-18.731, -0.372, 29.494], [-20.011, -4.702, 29.494]]}, "structure_relaxed_by_DFT": {"cell_angstrom": [[-7.679, 5.195, 0.0], [-7.679, -10.39, 0.0], [0.0, 0.0, 34.994]], "elements": ["W", "W", "W", "W", "W", "W", "C", "C", "C", "C", "C", "C", "C", "C", "C", "C", "C", "C", "W", "W", "W", "W", "W", "W", "W", "W", "W", "W", "W", "W", "W", "W", "W", "W", "W", "W", "W", "W", "W", "W", "W", "W", "C", "C", "C", "C", "C", "C", "C", "C", "C", "C", "C", "C", "W", "W", "W", "W", "W", "W", "W", "W", "W", "W", "W", "W", "W", "W", "W", "W", "W", "W", "W", "W", "W", "W", "W", "W", "C", "C", "C", "C", "C", "C", "C", "C", "C", "C", "C", "C", "W", "W", "W", "W", "W", "W", "W", "W", "W", "W", "W", "W", "W", "W", "W", "W", "W", "W", "K", "K", "K", "K", "K", "K", "K", "K", "K", "K", "K", "K", "K", "K", "K", "K", "K", "K", "K", "K", "K", "K", "K", "K"], "positions_angstrom": [[-12.321, -3.177, 5.8], [-4.642, 2.018, 5.8], [-4.642, -3.177, 5.8], [-8.481, -4.616, 5.801], [-8.481, -9.812, 5.801], [-8.481, 0.579, 5.801], [-14.22, -3.981, 5.5], [-6.541, 1.214, 5.5], [-6.541, -3.981, 5.5], [-10.38, -3.813, 5.501], [-2.702, 1.382, 5.501], [-10.38, 1.382, 5.501], [-11.707, -1.305, 6.342], [-11.707, -6.5, 6.342], [-4.028, -1.305, 6.342], [-7.867, -1.293, 6.342], [-7.867, -6.488, 6.342], [-7.867, 3.902, 6.342], [-5.946, -5.66, 6.638], [-13.625, -5.66, 6.638], [-5.946, -0.465, 6.638], [-9.785, -2.133, 6.638], [-9.785, -7.328, 6.638], [-2.106, -2.133, 6.638], [-10.972, -4.827, 7.41], [-3.294, 0.368, 7.41], [-10.972, 0.368, 7.41], [-7.132, -8.162, 7.411], [-7.132, 2.228, 7.411], [-7.132, -2.967, 7.411], [-12.086, -2.178, 8.35], [-12.086, -7.373, 8.35], [-4.407, -2.178, 8.35], [-8.247, -0.42, 8.35], [-8.247, -5.616, 8.35], [-0.568, -0.42, 8.35], [-13.316, -4.79, 9.237], [-5.637, 0.405, 9.237], [-5.637, -4.79, 9.237], [-9.476, -3.002, 9.237], [-9.476, -8.198, 9.237], [-9.476, 2.193, 9.237], [-11.383, -3.923, 9.292], [-3.704, 1.272, 9.292], [-3.704, -3.923, 9.292], [-7.544, -9.065, 9.292], [-7.544, 1.325, 9.292], [-7.544, -3.87, 9.292], [-8.715, -1.299, 10.202], [-8.715, -6.494, 10.202], [-1.036, -1.299, 10.202], [-4.876, -6.494, 10.202], [-12.554, -6.494, 10.202], [-4.876, -1.299, 10.202], [-10.644, -0.422, 10.249], [-10.644, -5.617, 10.249], [-2.965, -0.422, 10.249], [-6.804, -7.371, 10.249], [-6.804, 3.019, 10.249], [-6.804, -2.176, 10.249], [-7.964, -4.787, 11.166], [-7.964, -9.982, 11.166], [-7.964, 0.408, 11.166], [-11.802, -3.005, 11.166], [-4.123, 2.19, 11.166], [-4.124, -3.005, 11.166], [-9.276, -2.161, 12.065], [-9.276, -7.356, 12.065], [-9.277, 3.034, 12.065], [-5.436, -5.631, 12.066], [-13.115, -5.631, 12.066], [-5.436, -0.436, 12.066], [-10.413, -4.856, 12.992], [-2.734, 0.339, 12.992], [-10.413, 0.338, 12.992], [-6.571, -8.127, 12.99], [-6.571, 2.264, 12.99], [-6.571, -2.932, 12.99], [-8.495, -3.908, 12.966], [-8.495, -9.103, 12.966], [-8.495, 1.287, 12.965], [-12.335, -3.883, 12.966], [-4.656, 1.312, 12.966], [-4.656, -3.883, 12.966], [-12.142, -1.147, 15.8], [-12.141, -6.343, 15.803], [-4.46, -1.147, 15.802], [-8.299, -1.45, 15.801], [-8.301, -6.645, 15.8], [-8.298, 3.744, 15.8], [-7.656, -0.413, 13.967], [-7.657, -5.609, 13.967], [-7.656, 4.781, 13.966], [-11.498, -2.18, 13.964], [-11.498, -7.375, 13.964], [-3.819, -2.18, 13.964], [-12.9, -4.734, 14.741], [-5.22, 0.462, 14.742], [-5.222, -4.732, 14.742], [-9.059, -3.058, 14.74], [-9.059, -8.255, 14.74], [-9.059, 2.136, 14.74], [-6.267, -7.322, 15.471], [-6.265, 3.067, 15.471], [-6.266, -2.125, 15.472], [-10.106, -0.474, 15.47], [-10.108, -5.67, 15.469], [-2.427, -0.474, 15.469], [-11.264, -2.972, 17.788], [-15.105, 0.388, 17.787], [-18.917, -2.978, 17.791], [-18.923, -8.165, 17.787], [-15.08, -4.825, 17.79], [-22.768, -4.806, 17.788], [-8.391, -2.261, 21.752], [-12.217, 0.236, 21.799], [-15.662, -2.551, 21.829], [-15.942, -7.559, 21.879], [-19.498, -0.066, 21.832], [-19.794, -5.083, 21.908], [-12.342, -2.126, 25.712], [-16.182, 0.472, 25.712], [-17.461, -3.858, 25.712], [-18.741, -8.187, 25.712], [-13.622, -6.455, 25.712], [-22.58, -5.59, 25.712], [-9.782, -1.26, 29.461], [-13.622, 1.337, 29.461], [-14.902, -2.992, 29.461], [-16.182, -7.321, 29.461], [-18.741, -0.394, 29.461], [-20.021, -4.724, 29.461]]}, "work_of_adhesion_is_capped": "The calculated work to part is larger than the metal's own work of cohesion, so the work of adhesion is the latter. The work to part is the interface's, and a margin of under about 0.1 J/m² doesn't settle which would break first.", "notes_on_the_results": {"warnings": ["The first layer's atoms have moved sideways against one another by 1.3 Å in rms, so that layer has turned or rearranged under the rest of the film, and the results are for that structure. In PET-MAD this placing takes 1.03 J/m² to part, against a median of 1.02 for all 16."]}, "run_times": ["search of a film's placings with PET-MAD (132 atoms): 143 s on 16 vCPUs (AMD EPYC).", "r²SCAN+rVV10 relaxation of a slab, 5 runs (24 to 132 atoms): 21 to 308 s each on 16 vCPUs (AMD EPYC, Intel Xeon)."]}